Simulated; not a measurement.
{"material": "P6₃/mmc Pm(0001) on I4₁/amd YSi₂(103)", "family": "joints between two conductors", "design": {"substrate": "YSi2", "film": "Pm", "fit": 1}, "method": "One abrupt interface between two stoichiometric slabs in vacuum, at 0 K, with the film strained to the substrate. Indices are on the axes of each space group's standard setting. Each crystal was relaxed beforehand in r²SCAN+rVV10 in VASP. The learned potential PET-MAD ranked its faces and endings, and with D3 chose the arrangement, and but for magnetic metals and some other magnets set the film's thinning and inner displacements and each slab's far face, which DFT holds as they are. r²SCAN+rVV10 in our DFT code (PAW, 480 eV, dipole correction) relaxed up to 6 Å on each side of the interface, and the same atoms of each slab alone, for up to three pairs of endings. The values are those of the pair with the highest work of separation less the cost of its two cuts, which is the potential's less what the bare slabs gain in DFT.", "check_against_measurements": {"summary": "The works were compared with published values for 30 pairs. The 6 pairs of solid elements, whose values rest on estimated surface energies, were 0.27 J/m² off (root mean square), but the 24 of a metal on a carbide, nitride or boride, mostly measured as liquid drops and then raised by 28% (the median by which the solid metals' calculated surface energies exceed their liquids' measured surface tensions), were 1.3 J/m² too high on average, and their differences hardly beat predicting none (1.15 against 1.26 J/m²). The work functions of 41 faces, nearly all of elements, were 0.31 eV off, and 0.11 eV too low on average. Works between other compounds, and the distance, are unchecked. About a fifth of the library was added after this comparison: most of its magnets, ordered alloys and semimetals, every crystal of over 24 atoms, and those with Pr, Nd or a noble gas.", "properties": {"work of separation": {"bar": "missed, with an error in a change of 1.18 J/m², against a bar of 0.45 and 1.44 for predicting no change", "least_change_taken_as_resolved": "1.45 J/m²"}, "contact potential": {"bar": "missed, with an error in a change of 0.41 eV, against a bar of 0.30 and 0.82 for predicting no change", "least_change_taken_as_resolved": "0.45 eV"}}}, "warnings": ["The 4f electrons of Pm are held in the core, as for a trivalent atom, by pslibrary's PAW files with an added f projector that was set by agreement with VASP.", "Nothing tests how far the two crystals would react in time, or whether this interface could be grown. Other faces, endings or oxygen contents can give very different values."], "caution": "Some of these results are doubtful; see the notes after them.", "substrate": {"formula": "YSi2", "space_group": "I4_1/amd", "lattice_lengths_A": [3.953, 3.953, 14.593], "face": "(103)", "cells_in_the_ending": 1, "outer_planes_before_relaxing": "Si, YSi at 0.8 Å, YSi at 1.6 Å, Si at 2.3 Å", "on_the_relaxed_bare_face": "each element's outermost atom lies at a depth of 0.0 Å for Si and 0.9 Å for Y", "bare_work_function_eV": 4.31}, "film": {"formula": "Pm", "space_group": "P6_3/mmc", "lattice_lengths_A": [3.66, 3.66, 11.747], "face": "(0001)", "cells_in_the_ending": 1, "outer_planes_before_relaxing": "Pm, Pm at 2.9 Å", "note": "The lattice lengths are the unstrained crystal's, and the bare levels the strained film's.", "bare_work_function_eV": 3.38}, "fit": "13 cells of Pm(0001) on 4 of YSi₂(103), with [4-510] along [3-1-1], in 148.7 Å² and 148 atoms; the film is strained by −0.1% and −1.3% in the plane and +0.9% along its normal", "values": {"work_of_separation_J_per_m2": 2.31, "shortest_distance_across_A": 2.84, "contact_potential_eV": -0.93}, "standard_errors": {}, "definitions": {"work_of_separation_J_per_m2": "The energy to part the interface into two relaxed slabs, with the film still strained.", "shortest_distance_across_A": "The shortest distance between an atom of the substrate and one of the film.", "contact_potential_eV": "The film's work function less the substrate's, on the bare faces that join."}, "search": ["the learned potential PET-MAD, with D3's dispersion, relaxed 32 placings, and has a work of separation of 2.31 J/m² for this one", "YSi₂ ends, before relaxing and in one cell of its face, in Si, YSi at 0.8 Å, YSi at 1.6 Å, Si at 2.3 Å", "Pm ends, before relaxing and in one cell of its face, in Pm, Pm at 2.9 Å", "the potential has no spin, and was given La in place of Pm"], "other_endings": [], "bonding": "shortest distance across 2.84 Å (Pm–Si, the film's atom first); contacts within 1.17 times their covalent radii and 0.7 Å of both atoms' shortest: Pm–Si 19.5 per nm² at 2.84–3.26 Å, Pm–Y 7.4 per nm² at 3.46–3.78 Å", "structure": {"cell_A": [[1.976, 9.402, 0.0], [-15.811, 0.0, 0.0], [0.0, 0.0, 35.84]], "symbols": "Si Si Y Y Si Si Si Si Y Y Si Si Si Si Y Y Si Si Si Si Y Y Si Si Si Si Y Y Si Si Si Si Y Y Si Si Si Si Y Y Si Si Si Si Y Y Si Si Si Si Y Y Si Si Si Si Y Y Si Si Si Si Y Y Si Si Si Si Y Y Si Si Si Si Y Y Si Si Si Si Y Y Si Si Si Si Y Y Si Si Si Si Y Y Si Si Pm Pm Pm Pm Pm Pm Pm Pm Pm Pm Pm Pm Pm Pm Pm Pm Pm Pm Pm Pm Pm Pm Pm Pm Pm Pm Pm Pm Pm Pm Pm Pm Pm Pm Pm Pm Pm Pm Pm Pm Pm Pm Pm Pm Pm Pm Pm Pm Pm Pm Pm Pm", "substrate_atoms": 96, "positions_from_the_learned_potential_A": [[-11.86, 4.58, 6.76], [-11.86, 8.68, 7.33], [-9.89, 2.51, 7.61], [-9.89, 6.44, 8.22], [-11.86, 0.24, 8.16], [-11.86, 4.23, 9.02], [-11.86, 1.96, 9.79], [-11.86, 5.99, 10.56], [-11.86, 9.13, 10.54], [-9.88, 3.79, 11.34], [-9.88, 6.95, 11.3], [-11.86, 1.56, 12.06], [-9.88, 8.75, 12.8], [-11.84, 3.36, 13.59], [-11.83, 6.48, 13.56], [-9.88, 1.19, 14.33], [-9.87, 4.3, 14.41], [-9.87, 8.33, 15.08], [-9.86, 6.08, 15.91], [-11.87, 0.76, 16.59], [-11.86, 3.89, 16.72], [-11.81, 7.85, 17.21], [-9.84, 1.71, 17.52], [-9.83, 5.77, 18.26], [-7.91, 4.58, 6.76], [-7.91, 8.68, 7.33], [-5.93, 2.51, 7.61], [-5.94, 6.44, 8.22], [-7.9, 0.24, 8.16], [-7.91, 4.23, 9.02], [-7.91, 1.96, 9.79], [-7.91, 5.99, 10.56], [-7.91, 9.13, 10.54], [-5.93, 3.79, 11.34], [-5.93, 6.95, 11.3], [-7.91, 1.56, 12.06], [-5.93, 8.75, 12.8], [-7.91, 3.36, 13.59], [-7.92, 6.48, 13.56], [-5.94, 1.17, 14.34], [-5.93, 4.29, 14.38], [-5.96, 8.3, 15.06], [-5.94, 6.07, 15.87], [-7.91, 0.67, 16.6], [-7.85, 3.86, 16.67], [-7.93, 7.88, 17.23], [-5.92, 1.58, 17.58], [-5.85, 5.71, 18.18], [-3.96, 4.58, 6.76], [-3.95, 8.68, 7.33], [-1.98, 2.51, 7.61], [-1.98, 6.44, 8.22], [-3.95, 0.24, 8.16], [-3.96, 4.23, 9.02], [-3.96, 1.96, 9.79], [-3.96, 5.99, 10.56], [-3.96, 9.13, 10.54], [-1.98, 3.79, 11.34], [-1.98, 6.95, 11.3], [-3.95, 1.56, 12.06], [-1.98, 8.75, 12.8], [-3.96, 3.35, 13.58], [-3.97, 6.48, 13.55], [-1.98, 1.18, 14.32], [-1.99, 4.29, 14.36], [-1.99, 8.3, 15.05], [-2.01, 6.05, 15.87], [-3.94, 0.68, 16.59], [-3.94, 3.82, 16.66], [-3.97, 7.84, 17.13], [-1.94, 1.61, 17.6], [-1.97, 5.8, 18.21], [-0.01, 4.58, 6.76], [-0.0, 8.68, 7.33], [-13.84, 2.51, 7.61], [-13.84, 6.44, 8.22], [0.0, 0.24, 8.16], [-0.0, 4.23, 9.02], [-0.01, 1.96, 9.79], [-0.0, 5.99, 10.56], [-0.0, 9.13, 10.54], [-13.84, 3.79, 11.34], [-13.84, 6.95, 11.3], [0.0, 1.56, 12.06], [-13.83, 8.75, 12.8], [-0.0, 3.37, 13.57], [-0.0, 6.48, 13.55], [-13.83, 1.19, 14.32], [-13.83, 4.29, 14.37], [-13.8, 8.29, 15.05], [-13.82, 6.06, 15.86], [-0.01, 0.65, 16.56], [-0.05, 3.89, 16.6], [-0.01, 7.83, 17.09], [-13.92, 1.7, 17.47], [-13.86, 5.86, 18.19], [0.14, 8.72, 29.08], [-1.02, 1.25, 26.2], [0.11, 9.05, 22.99], [-3.87, 0.14, 19.65], [-2.75, 6.55, 29.08], [-1.93, 8.48, 26.2], [-2.26, 6.56, 23.2], [-3.95, 6.4, 20.47], [-11.41, 0.04, 29.08], [-10.59, 1.97, 26.2], [-9.04, 9.33, 23.02], [-11.94, 1.25, 19.68], [-12.32, 7.27, 29.08], [-11.51, 9.2, 26.2], [-12.48, 7.34, 23.24], [-13.77, 9.39, 19.63], [0.6, 5.1, 29.08], [1.42, 7.03, 26.2], [0.73, 4.84, 23.37], [0.02, 6.44, 20.44], [-2.29, 2.93, 29.08], [-1.47, 4.86, 26.2], [-2.25, 2.81, 23.01], [-2.03, 3.33, 20.07], [-6.09, 8.0, 29.08], [-7.25, 0.53, 26.2], [-5.86, 7.82, 23.38], [-8.01, 0.22, 19.71], [-8.98, 5.83, 29.08], [-8.16, 7.76, 26.2], [-9.07, 5.56, 23.42], [-10.05, 7.82, 20.54], [-11.87, 3.66, 29.08], [-11.05, 5.59, 26.2], [-11.96, 3.22, 23.28], [-11.96, 5.39, 20.44], [-14.76, 1.49, 29.08], [-13.94, 3.42, 26.2], [-14.56, 1.1, 22.88], [-14.52, 3.36, 19.99], [-5.64, 4.38, 29.08], [-4.82, 6.31, 26.2], [-5.41, 4.36, 23.07], [-7.58, 6.17, 20.52], [-8.52, 2.21, 29.08], [-7.7, 4.14, 26.2], [-8.15, 2.15, 23.11], [-9.55, 3.36, 20.08], [-5.18, 0.76, 29.08], [-4.36, 2.7, 26.2], [-5.31, 0.48, 22.91], [-5.82, 3.17, 20.1]], "relaxed_positions_A": [[-11.86, 4.58, 6.76], [-11.86, 8.68, 7.33], [-9.89, 2.51, 7.61], [-9.89, 6.44, 8.22], [-11.86, 0.24, 8.16], [-11.86, 4.23, 9.02], [-11.86, 1.96, 9.79], [-11.86, 5.99, 10.56], [-11.86, 9.13, 10.54], [-9.88, 3.79, 11.34], [-9.88, 6.95, 11.3], [-11.86, 1.56, 12.06], [-9.88, 8.75, 12.8], [-11.83, 3.39, 13.6], [-11.85, 6.51, 13.55], [-9.87, 1.2, 14.31], [-9.86, 4.33, 14.4], [-9.88, 8.38, 15.09], [-9.85, 6.14, 15.9], [-11.83, 0.8, 16.63], [-11.85, 3.92, 16.66], [-11.83, 7.9, 17.19], [-9.82, 1.75, 17.6], [-9.82, 5.86, 18.24], [-7.91, 4.58, 6.76], [-7.91, 8.68, 7.33], [-5.93, 2.51, 7.61], [-5.94, 6.44, 8.22], [-7.9, 0.24, 8.16], [-7.91, 4.23, 9.02], [-7.91, 1.96, 9.79], [-7.91, 5.99, 10.56], [-7.91, 9.13, 10.54], [-5.93, 3.79, 11.34], [-5.93, 6.95, 11.3], [-7.91, 1.56, 12.06], [-5.93, 8.75, 12.8], [-7.91, 3.38, 13.59], [-7.92, 6.52, 13.56], [-5.93, 1.18, 14.31], [-5.92, 4.3, 14.37], [-5.95, 8.37, 15.07], [-5.93, 6.13, 15.83], [-7.89, 0.75, 16.64], [-7.85, 3.88, 16.63], [-7.91, 7.95, 17.2], [-5.9, 1.6, 17.65], [-5.81, 5.66, 18.1], [-3.96, 4.58, 6.76], [-3.95, 8.68, 7.33], [-1.98, 2.51, 7.61], [-1.98, 6.44, 8.22], [-3.95, 0.24, 8.16], [-3.96, 4.23, 9.02], [-3.96, 1.96, 9.79], [-3.96, 5.99, 10.56], [-3.96, 9.13, 10.54], [-1.98, 3.79, 11.34], [-1.98, 6.95, 11.3], [-3.95, 1.56, 12.06], [-1.98, 8.75, 12.8], [-3.95, 3.37, 13.57], [-3.96, 6.5, 13.53], [-1.97, 1.17, 14.29], [-1.98, 4.3, 14.35], [-2.0, 8.35, 15.05], [-1.99, 6.11, 15.82], [-3.93, 0.73, 16.6], [-3.93, 3.84, 16.62], [-3.97, 7.91, 17.13], [-1.94, 1.62, 17.67], [-1.97, 5.8, 18.14], [-0.01, 4.58, 6.76], [-0.0, 8.68, 7.33], [-13.84, 2.51, 7.61], [-13.84, 6.44, 8.22], [0.0, 0.24, 8.16], [-0.0, 4.23, 9.02], [-0.01, 1.96, 9.79], [-0.0, 5.99, 10.56], [-0.0, 9.13, 10.54], [-13.84, 3.79, 11.34], [-13.84, 6.95, 11.3], [0.0, 1.56, 12.06], [-13.83, 8.75, 12.8], [-0.0, 3.38, 13.57], [-0.01, 6.5, 13.54], [-13.82, 1.2, 14.31], [-13.83, 4.3, 14.35], [-13.82, 8.34, 15.06], [-13.83, 6.11, 15.81], [-0.0, 0.72, 16.6], [-0.04, 3.88, 16.57], [-0.02, 7.91, 17.08], [-13.87, 1.68, 17.53], [-13.93, 5.84, 18.11], [0.29, 8.62, 28.93], [-0.86, 1.15, 26.05], [0.2, 8.76, 22.97], [-3.86, 0.27, 19.63], [-2.6, 6.45, 28.93], [-1.78, 8.38, 26.05], [-2.34, 6.41, 23.23], [-3.92, 6.5, 20.29], [-11.26, -0.05, 28.93], [-10.44, 1.88, 26.05], [-8.95, 9.28, 23.13], [-11.87, 1.2, 19.66], [-12.17, 7.18, 28.93], [-11.35, 9.11, 26.05], [-12.39, 7.22, 23.2], [-13.81, 9.51, 19.65], [0.75, 5.01, 28.93], [1.57, 6.94, 26.05], [0.77, 4.87, 23.16], [-0.05, 6.5, 20.29], [-2.14, 2.84, 28.93], [-1.32, 4.77, 26.05], [-2.22, 2.76, 23.17], [-1.99, 3.45, 19.95], [-5.94, 7.9, 28.93], [-7.1, 0.43, 26.05], [-5.86, 7.86, 23.17], [-7.96, 0.36, 19.74], [-8.83, 5.73, 28.93], [-8.01, 7.66, 26.05], [-9.08, 5.55, 23.17], [-10.24, 7.82, 20.55], [-11.72, 3.56, 28.93], [-10.9, 5.49, 26.05], [-11.76, 3.34, 23.04], [-12.08, 5.42, 20.22], [-14.61, 1.39, 28.93], [-13.79, 3.32, 26.05], [-14.55, 1.3, 22.89], [-14.42, 3.38, 19.89], [-5.48, 4.28, 28.93], [-4.66, 6.22, 26.05], [-5.46, 4.44, 23.18], [-7.45, 6.4, 20.33], [-8.37, 2.11, 28.93], [-7.55, 4.05, 26.05], [-8.16, 2.15, 22.91], [-9.44, 3.55, 20.0], [-5.03, 0.67, 28.93], [-4.21, 2.6, 26.05], [-5.12, 0.59, 22.92], [-5.8, 3.33, 20.02]], "largest_force_eV_per_A": 0.046}, "notes_on_the_results": {"warnings": ["The joined cell has rearranged, moving an atom of Pm in Pm by 3.1 Å, and another search could end elsewhere.", "Alone, the slab of Pm has rearranged, moving an atom of Pm by 2.0 Å, much as in the joined cell. Its bare levels are that slab's, and the work is measured against it."]}, "run_times": ["structure search with the learned potential PET-MAD and D3 (148 atoms): 211 s on 16 vCPUs (Intel Xeon).", "r²SCAN+rVV10 relaxation of a slab in our DFT code, 2 runs (96 to 148 atoms): 130 to 1,012 s each on 16 vCPUs (Intel Xeon).", "r²SCAN+rVV10 single point of a slab in our DFT code, 2 runs (96 to 148 atoms): 43 to 289 s each on 16 vCPUs (AMD EPYC).", "r²SCAN+rVV10 relaxation of a slab in our DFT code (52 atoms): 482 s on 16 vCPUs (AMD EPYC).", "r²SCAN+rVV10 single point of a slab in our DFT code (52 atoms): 300 s on 16 vCPUs (Intel Xeon)."]}